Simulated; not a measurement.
{"step": "Sc(CH3C(CH2)CH3)I2* → ScI2* + CH3C(CH2)CH3*", "face": "Al₃Sc(111)", "about": "Part of a network of reactions for the thermal atomic layer deposition of Al3Sc on itself. The slab was cut from the crystal at rev-vdW-DF2's lattice (a = 4.094 Å), and is 7.3 Å thick, with its lowest 50% of atoms held and Al and Sc outermost. In rev-vdW-DF2 it had the lowest surface energy of 9 endings of 5 low-index faces that aren't polar, each in its smallest cell, at chemical potentials midway between those of the film's equilibria with its two neighbouring solids. In rev-vdW-DF2's tests of this slab with Cl, CO and an adatom, a finer k-mesh than the energies' moved an energy of adsorption by up to 0.03 eV (2.3%), a wider cell (where the site was the same) by 0.04 eV (2.8%), and more held layers by 0.11 eV (7.6%), where the percentages are of those energies' mean size.", "method": "Plane-wave PAW DFT in our DFT code. rev-vdW-DF2 made the structures and vibrations, from starts that learned potentials proposed, and r²SCAN+rVV10, optB88-vdW and RPBE are single points on those structures. optB88-vdW is close kin to rev-vdW-DF2, so their agreement shows little, and RPBE has no dispersion, so it binds large fragments too weakly. A star marks what is adsorbed. Each fragment is alone in its cell on a clean face, where a film that grows is crowded and rough. Energies are electronic, with no zero-point energy unless they say so. The slab is Al48Sc16, with its lowest 32 atoms held, in a cell of 1.16 nm² by 27.5 Å, with a dipole correction. Its k-mesh is 2×2 shifted for structures and 3×3 shifted for energies, which are extrapolated from a Gaussian smearing of 0.2 eV. Each energy had a search for lower electronic states. rev-vdW-DF2's also tested for a magnet, and the other methods have spin only where it found one. Wavenumbers are with the slab held still, so by the reduced mass the stretch of a bond to one of its atoms is too low, by up to about half where that atom is much the lighter. Reactants and products are each at their lowest found, and apart, from runs that aren't among those timed here. Atoms count as bonded within 1.22 times the sum of their covalent radii plus 0.1 Å, and hollows of different stacking aren't told apart.", "search": "The learned potential PET-MAD began 32 scans, and refined the lowest, which it also tried at 24 other places. Another learned potential climbed from 32 copies of the lowest tops. DFT tried 3 of the lowest paths, and a lower one may exist. Moves between sites and conformers are taken to be faster than the step. One calculator jumped between all these structures, which is the likely cause of any warning on its trajectory's energy.", "known_errors": ["Against 15 barriers of small molecules on Ru, Rh, Ir and NiAl, derived from measurements (three are those of functionals that match molecular beams, one of them RPBE), the mean absolute error was 0.41 eV (46% of the mean size) in rev-vdW-DF2, 0.50 (55%) in r²SCAN+rVV10, 0.35 (39%) in optB88-vdW and 0.16 (18%) in RPBE. On average rev-vdW-DF2 put the 7 from the gas 0.56 eV (77%) too low, the 5 splittings on the surface 0.29 eV (31%) too low and the 3 recombinations 0.28 eV (22%) too high. In rev-vdW-DF2, 29 differences between them of over 0.2 eV (0.87 on average) were 58% off, and 86% had the right sign. So rev-vdW-DF2 missed our pass mark (0.2 eV and 25%, with differences under 50% off and 85% right in sign). RPBE met it. Trends between faces are barely tested. No measured case had a halogen, a precursor or a large ligand, or was on Mo or a silicide.", "In all 26 whole reactions that were checked against tabulated enthalpies (of metal halides, carbonyls and RuO₄), all four methods put the way from the gaseous precursor to the film too far uphill, by a mean 1.6 to 1.9 eV a molecule (47% to 57% of the mean size). Their spread doesn't show this error, and how it's shared among the steps is unknown.", "A random 162 steps were searched again on PET-MAD alone, about three times as hard and from another seed. In rev-vdW-DF2 its top was over 0.1 eV lower (about 14% of a typical barrier) in 24, and that much higher in 11. Only 10 of the lower ones were converged saddles that lead to the products, and those were at most 0.5 eV lower.", "As a test of the program alone, VASP made r²SCAN+rVV10 single points on the same structures for 1099 steps of smaller fragments without spin. Its barriers differed from our DFT code's by a mean 0.004 eV (0.6% of their mean size), and by at most 0.03."], "outcome": "The top is a saddle that was converged on DFT's forces, with a negative curvature along its mode. DFT relaxations from its two sides gave the structures before and after it. Those could stop at 0.05 eV/Å, so either may be a shelf and no true minimum.", "top_above_the_reactants_eV": {"rev-vdW-DF2": 0.7, "r²SCAN+rVV10": 0.74, "optB88-vdW": 0.76, "RPBE": 1.03, "range": "0.33 eV, 41% of their mean size (0.06 eV without RPBE)"}, "reaction_energy_eV": {"rev-vdW-DF2": 0.42, "r²SCAN+rVV10": 0.48, "optB88-vdW": 0.44, "RPBE": 0.3, "range": "0.18 eV, 44% of their mean size (0.06 eV without RPBE)", "signs": "agree"}, "rates": {"about": "By transition-state theory, at kT/h over the highest in free energy of the top and the two sides, with no tunnelling, diffusion or count of equivalent paths. Where two fragments meet, a constant is per site, and is to be multiplied by both coverages. The adsorbate's atoms vibrate harmonically on a rigid slab, with imaginary modes and those under 50 cm⁻¹ raised to that, which understates the entropy of what is loosely bound.", "°C": [200, 300, 400], "forward": {"rev-vdW-DF2_zero_point_change_to_the_top_eV": -0.05, "rev-vdW-DF2_prefactor_over_the_top_at_300_°C_per_s": "2.6e+11", "log10_rate_constant_per_s": {"rev-vdW-DF2": [4.5, 5.7, 6.5], "r²SCAN+rVV10": [4.0, 5.3, 6.2], "optB88-vdW": [3.8, 5.2, 6.1], "RPBE": [0.9, 2.7, 4.0], "range": [3.6, 3.0, 2.5], "range_without_RPBE": [0.7, 0.5, 0.4]}}, "backward": {"rev-vdW-DF2_zero_point_change_to_the_top_eV": -0.06, "rev-vdW-DF2_prefactor_over_the_top_at_300_°C_per_s": "8.8e+10", "log10_rate_constant_per_s": {"rev-vdW-DF2": [8.6, 9.0, 9.3], "r²SCAN+rVV10": [8.7, 9.1, 9.3], "optB88-vdW": [8.2, 8.7, 9.0], "RPBE": [3.7, 5.0, 5.8], "range": [5.0, 4.1, 3.5], "range_without_RPBE": [0.5, 0.4, 0.3]}}}, "in_rev-vdW-DF2": {"apart": {"Sc(CH3C(CH2)CH3)I2*": "Sc to 3 Al; I to 1 Sc (×2)", "ScI2*": "Sc to 3 Al; I to 1 Sc (×2)", "CH3C(CH2)CH3*": "no bond to the slab"}, "along_the_path": {"before": {"eV_against_the_top_on_the_structures_mesh": -0.43, "parting_Sc1–C6_Å": 2.78, "bonded": "Sc to 3 Al and 1 Sc; I to 1 Sc (×2)"}, "top": {"eV_against_the_top_on_the_structures_mesh": 0.0, "parting_Sc1–C6_Å": 3.44, "bonded": "Sc to 3 Al and 1 Sc; C to 1 Al and 1 Sc; C to 1 Sc (×2); I to 1 Sc (×2)"}, "after": {"eV_against_the_top_on_the_structures_mesh": -0.13, "parting_Sc1–C6_Å": 4.28, "bonded": "Sc to 3 Al and 1 Sc; C to 1 Al and 1 Sc (×2); I to 1 Sc (×2)"}}, "at_the_top": {"bonds_to_the_slab_Å": {"Sc1–Al(s)": [2.74, 2.87, 2.88], "Sc1–Sc(s)": [3.69], "C2–Al(s)": [2.16], "C2–Sc(s)": [2.54], "C5–Sc(s)": [2.35], "C6–Sc(s)": [2.72], "I14–Sc(s)": [3.04], "I15–Sc(s)": [3.07]}, "own_bonds_Å": {"C2–C5": 1.5, "C5–C6": 1.52, "C5–C10": 1.52, "Sc1–I14": 2.81, "Sc1–I15": 2.8}, "bader_charge_e": -1.05, "bader_charges_e": {"Sc1": 1.35, "C2": -0.67, "C5": -0.31, "C6": -0.05, "C10": 0.02, "I14": -0.65, "I15": -0.65}, "work_function_eV": {"clean": 4.43, "with_it": 4.16}, "d_band_centre_of_the_bonded_atoms_when_clean_eV": 1.95, "largest_move_of_a_slab_atom_Å": 0.29, "wavenumbers_cm-1": "24i 25 28 45 62 67 77 78 130 151 177 199 223 230 251 286 298 375 393 476 558 752 914 954 967 994 1004 1057 1184 1209 1347 1357 1365 1377 1421 1429 1447 2602 2865 2866 2900 2948 2953 2988 2989", "structure_Å": "Sc1 0.00 0.00 1.97; C2 -4.05 -3.43 1.88; H3 -3.13 -3.83 2.35; H4 -4.89 -4.03 2.27; C5 -4.32 -1.97 2.12; C6 -3.10 -1.28 2.73; H7 -2.83 -1.79 3.68; H8 -2.17 -1.39 2.10; H9 -3.27 -0.21 2.91; C10 -5.55 -1.65 2.94; H11 -5.39 -1.94 4.00; H12 -6.44 -2.20 2.59; H13 -5.80 -0.57 2.92; I14 -0.27 2.61 2.97; I15 2.01 -1.64 3.00; Sc(s) -0.19 3.11 -0.02; Al(s) -0.23 -1.93 -0.16; Al(s) -1.75 0.70 -0.20; Al(s) 1.41 0.77 -0.25; Sc(s) -3.17 -1.89 0.07; Al(s) -4.55 -4.41 0.02; Sc(s) 2.64 -1.80 0.00"}}, "run_times": ["a search for a fragment's poses with the learned potential PET-MAD (79 atoms): 1,219 s on 16 vCPUs (Intel Xeon).", "a search for a step's saddles with the learned potential PET-MAD (79 atoms): 1,152 s on 16 vCPUs (AMD EPYC).", "rev-vdW-DF2 search for a saddle and its ends in our DFT code, with the learned potential PET-MAD choosing the steps, 2 runs (79 atoms): 412 to 652 s each on 16 vCPUs (AMD EPYC).", "rev-vdW-DF2 relaxation of a slab in our DFT code (64 atoms): 17 s on 16 vCPUs (AMD EPYC).", "rev-vdW-DF2 single point on a slab in our DFT code, with a search for lower electronic states, 3 runs (64 to 79 atoms): 16 to 207 s each on 16 vCPUs (AMD EPYC).", "r²SCAN+rVV10 single point on a slab in our DFT code, with a search for lower electronic states, 2 runs (64 to 79 atoms): 87 to 90 s each on 16 vCPUs (AMD EPYC).", "optB88-vdW single point on a slab in our DFT code, with a search for lower electronic states, 2 runs (64 to 79 atoms): 23 to 107 s each on 16 vCPUs (AMD EPYC, Intel Xeon).", "RPBE single point on a slab in our DFT code, with a search for lower electronic states, 2 runs (64 to 79 atoms): 19 to 30 s each on 16 vCPUs (AMD EPYC).", "searches for saddles and their ends with a learned potential, and not DFT (79 atoms): 27 s on one shared H100.", "rev-vdW-DF2 force constants of an adsorbate by finite differences in our DFT code, 3 runs (79 atoms): 314 to 387 s each on 16 vCPUs (AMD EPYC, Intel Xeon)."]}